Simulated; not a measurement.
{"formula": "ScMn3Pt12", "space_group": "P4/mmm", "property": "relaxed structure and formation energy", "method": {"name": "r²SCAN", "program": "our DFT code", "known_error": "On magnetic metals in our tests, it missed measured formation enthalpies by 0.08 eV per atom and volumes by 2% on average. Its competing phases and elements may have used any of our builds. Put on one zero, their energies agreed within 0.13 meV per atom in nine of ten, but about one magnetic run in fifty ended in another state."}, "notes": ["A learned potential took the relaxation's first steps, and DFT finished it. No distortion of lower symmetry was looked for, except any that an order of spins or orbitals brings, so the crystal may be unstable against one.", "The values with spin–orbit coupling rest on a further run, with no atom moved and the spins started along c. All the others leave it out. In our tests on six compounds, our DFT code and VASP differed by 0.01 eV per atom on average in the coupling's effect on the formation energy.", "The hull is built from a list of measured and predicted phases of these elements, in the same method. Most of those were relaxed by a learned potential and then loosely by DFT, which in a few left the potential's cell as it was.", "In our tests the cohesive energies of 22 transition metals missed by 0.4 eV per atom on average, and a compound carries its elements' errors in proportion.", "The states at the Fermi level are averaged over about 0.1 eV.", "A label such as Mn1 counts that element's sites, in the structure's order.", "The formation energy is relative to hcp Sc (ferromagnetic in r²SCAN, unlike the real metal; the moments lower that metal by about 40 meV per Sc atom), antiferromagnetic δ-Mn (lower in r²SCAN than its usual form) and fcc Pt.", "Our list of phases has no other structure of this formula, so none was compared.", "r²SCAN can give a metal moments that are too large, or that the real one lacks, and can choose the wrong order."], "caution": "Some of these results are doubtful; see the notes after them.", "values": {"formation_energy_eV_per_atom": -0.662, "energy_above_hull_meV_per_atom": 3, "cohesive_energy_eV_per_atom": 5.78, "band_gap_eV": 0.0, "states_at_fermi_level_per_eV_per_atom": 0.75, "unenhanced_sommerfeld_coefficient_mJ_per_K2_per_mol_of_atoms": 1.77, "density_g_per_cm3": 17.48, "volume_Å3_per_atom": 15.15, "magnetic_order": "ferromagnetic", "kind_of_order_is_decided_in_this_method": false, "net_moment_μB_per_formula_unit": 13.69, "formation_energy_with_spin_orbit_eV_per_atom": -0.637, "band_gap_with_spin_orbit_eV": 0.0, "states_at_fermi_level_with_spin_orbit_per_eV_per_atom": 0.76, "dimensions_of_bonding": 3, "is_polar": false, "nearest_neighbours_Å": {"Mn–Pt": 2.76, "Pt–Pt": 2.76, "Sc–Pt": 2.78}, "neighbours": {"Sc": "12 Pt (4 at 2.78 and 8 at 2.81 Å) [cuboctahedron]", "Mn1 and Mn2": "12 Pt at 2.76 to 2.78 Å [cuboctahedron]", "Pt1": "4 Sc at 2.78 Å and 8 Pt at 2.81 Å [cuboctahedron]", "Pt2, Pt3 and Pt5": "8 Pt at 2.76 to 2.78 Å and 4 Mn at 2.76 to 2.78 Å [cuboctahedron]", "Pt4": "8 Pt (2 at 2.76, 4 at 2.78 and 2 at 2.81 Å), 2 Mn at 2.78 Å and 2 Sc at 2.81 Å [cuboctahedron]"}, "shortest_distances_of_other_pairs_Å": {"Mn–Mn": 3.88, "Sc–Sc": 3.93, "Sc–Mn": 3.98}, "lowest_mixture_of_other_formulas": [{"formula": "MnPt3", "space_group": "Pm-3m", "share_of_atoms": 0.75, "formation_energy_eV_per_atom": -0.515, "structure_is_from": "the Materials Project"}, {"formula": "ScPt3", "space_group": "Pm-3m", "share_of_atoms": 0.25, "formation_energy_eV_per_atom": -1.119, "structure_is_from": "the Materials Project"}], "energy_above_that_mixture_meV_per_atom": 3}, "structure": {"cell": {"a": 3.928, "c": 15.709}, "sites": [["Sc", "1a", 0, 0, 0], ["Mn", "1b", 0, 0, 0.5], ["Mn", "2g", 0, 0, 0.2532], ["Pt", "1c", 0.5, 0.5, 0], ["Pt", "1d", 0.5, 0.5, 0.5], ["Pt", "2h", 0.5, 0.5, 0.252], ["Pt", "4i", 0, 0.5, 0.1282], ["Pt", "4i", 0, 0.5, 0.3763]], "relaxed_in": "r²SCAN", "before_relaxation": {"source": "a guess, made by putting other elements into another crystal's structure, and relaxing or resizing it with learned potentials", "space_group": "P4/mmm", "cell": {"a": 3.934, "c": 15.695}, "sites": [["Sc", "1a", 0, 0, 0], ["Mn", "1b", 0, 0, 0.5], ["Mn", "2g", 0, 0, 0.2527], ["Pt", "1c", 0.5, 0.5, 0], ["Pt", "1d", 0.5, 0.5, 0.5], ["Pt", "2h", 0.5, 0.5, 0.252], ["Pt", "4i", 0, 0.5, 0.1283], ["Pt", "4i", 0, 0.5, 0.376]]}}, "notes_on_the_results": {"notes": ["The relaxed crystal is itself among the listed phases, one built by analogy with a form of ScMn₃Pd₁₂.", "The magnetic order is undecided, since the lowest states are too close to rank with confidence."]}, "run_times": {"relaxation_and_ground_state": ["The learned potential PET-OMat, first guess at the structure, which DFT may not use (16 atoms): 14 s on 4 vCPUs (AMD EPYC).", "Our DFT code, r²SCAN single point, 2 runs (16 atoms, spin-polarised): 26 s (32 k-points) and 65 s (196 k-points, light settings) on 4 vCPUs (Intel Xeon).", "Our DFT code, r²SCAN single point, 19 runs (spin-polarised): from 5 s (16 atoms, 243 k-points, light settings) to 2.3 min (64 atoms, 64 k-points, light settings) on 16 vCPUs, summing to 17 min.", "Our DFT code, r²SCAN relaxation, 4 runs (spin-polarised): from 15 s (16 atoms, 196 k-points, 5 steps) to 90 s (32 atoms, 576 k-points, 4 steps) on 16 vCPUs (AMD EPYC), summing to 3.3 min.", "Our DFT code, r²SCAN single point with band energies (16 atoms, 1,152 k-points, bands at 111 k-points, spin-polarised): 65 s on 16 vCPUs (Intel Xeon).", "Our DFT code, r²SCAN single point with density of states (16 atoms, 98 k-points, 784-point k-mesh for the density of states, spin-polarised): 27 s on 16 vCPUs (AMD EPYC).", "Our DFT code, r²SCAN+SOC single point with density of states (16 atoms, 98 k-points, 784-point k-mesh for the density of states): 98 s on 16 vCPUs (Intel Xeon).", "Together these used 6.3 vCPU-hours."]}}